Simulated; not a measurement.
{"formula": "MgO", "space_group": "Fm-3m", "property": "point defect", "of": {"defect": "Tm on Mg's site"}, "method": {"name": "HSE06 supercell at one k-point, with the atoms relaxed from where r²SCAN left them after a search in PBEsol, and corrected for its size, with r²SCAN's changes of energy in a larger supercell of 160 atoms, with the 4f electrons of Tm held in the core, as many as Tm³⁺ has", "program": "VASP 6.6.1, with our DFT code for the band gap and the permittivities, and pydefect 0.10.1 for the correction", "known_error": "This sort of defect wasn't checked systematically, but donors' levels deeper than 0.1 eV were 0.3 eV from measured ones on average, and anion vacancies' 0.5 eV; any level at which the 4f shell of Tm gains or loses an electron is missing, and so is any charge that needs one; those tests had no larger supercell and no relaxation in the hybrid."}, "notes": ["Charges from +1 to −1 were calculated, in a supercell of 78 atoms whose images lie 9.9 Å apart. There, at one mean-value k-point, away from Γ, VASP relaxed seven defect structures with PBEsol, and then, with r²SCAN, the best at each charge that the defect held. A relaxation stops, often at its first step in the second functional, once it is predicted to gain under 4 meV more in the first or 8 meV in the second, and that gain is counted. One that runs out of steps may have up to 50 meV left. The size correction (after Kumagai and Oba) uses a static permittivity of 9.8.", "The 4f electrons of Tm are held in the core, so any band edge, level or trapping that they would bring is left out.", "A DX centre isn't ruled out, since the search has missed that deep state of charge −1 in other such donors. Only the nearest neighbours are listed, so longer bonds may be left out.", "The remaining notes are on the crystal's structure and ground state.", "The gap in r²SCAN is typically 20 to 30% too narrow, by our tests."], "caution": "Some of these results are doubtful; see the notes after them.", "structure": {"cell": {"a": 4.204}, "sites": [["Mg", "4a", 0, 0, 0], ["O", "4b", 0.5, 0.5, 0.5]], "relaxed_in": "r²SCAN", "starting_structure": "a measured one from the Crystallography Open Database"}, "values": {"host_band_gap_eV": 6.54, "stable_charges": [1, 0], "further_charges_may_be_stable": true, "transition_levels": [{"charges": "+1/0", "above_valence_band_eV": 6.49, "below_conduction_band_eV": 0.05, "kind": "shallow donor"}]}, "ground_state": {"method": "r²SCAN", "program": "our DFT code", "energy_above_hull_meV_per_atom": 0, "magnetic_order": "none"}, "notes_on_the_results": {"notes": ["VASP then relaxed the perfect cell and two of the defect's structures in HSE06, on the same lattice. The perfect cell's atoms hardly moved. The valence-band top is the perfect cell's highest level, moved by r²SCAN's step from its k-point to the true top, and the gap of 6.5 eV is HSE06's by our DFT code.", "With r²SCAN, VASP also relaxed the states that are stable or nearly so in a larger supercell, of 160 atoms whose images lie 12.6 Å apart, and corrected them likewise. That changed their energies by −0.04 eV at +1 and −0.01 eV at 0. HSE06 wasn't run in that cell, and its energies at those charges are given the same changes.", "As the Fermi level rises through the gap, the defect's charge goes from +1 to 0. (+1/0) is shallow: no deeper state of its electron was found, and a hydrogen-like model with a calculated band mass of 0.37 free-electron masses binds it by roughly 0.053 eV. No negative state was found to be stable in the gap (but no starting structure put a second electron into the first one's distortion).", "Counting from the valence-band top, the study from r²SCAN's energies, in the same gap, has (+1/0) at 6.39 eV. That study's energy at a charge of 0 isn't plain r²SCAN's, whose self-interaction tends to spread a carrier. The trapped electron's energy is taken from its orbital, as calculated in the same structure without that carrier.", "At a charge of +1, it has 6 O at 2.16 Å, where Mg had 6 O at 2.10 Å.", "In HSE06 some of the charge is in a band at a charge of 0, so that state is left out.", "The defect's own relaxation in HSE06 gained 0.00 eV at +1.", "These further numbers aren't settled. A state at a charge of 0 isn't counted, since some of the charge is in a band. If it is counted, then by HSE06's own states, at +1 and 0, (+1/0) lies 0.29 eV inside the conduction band. The energy of so spread an electron depends on the cell. At its one k-point, the perfect crystal's lowest empty level lies 0.70 eV above the conduction-band bottom, and the electron gains up to 0.18 eV by exchange with itself.", "A shallow level's depth isn't the hybrid's own, since the model takes its mass and permittivity from the study in r²SCAN. HSE06 often makes so wide a gap too narrow, by a few tenths of an eV or, in the widest, by over 2 eV, so levels may lie further from one edge or both than is given, and one just inside the true gap may be missed.", "The remaining notes are on the crystal's structure and ground state.", "Learned potentials relaxed some other structures of this formula and put them higher, and DFT didn't calculate them, so one may still be lower."]}, "run_times": {"this_property": ["Our DFT code, r²SCAN single point (2 atoms, 8×8×8 k-mesh): 4 s on 4 vCPUs (Intel Xeon).", "Our DFT code, HSE06 single point (2 atoms, 7×7×7 k-mesh): 2 s on 16 vCPUs (Intel Xeon).", "Our DFT code, r²SCAN single point with band energies (2 atoms, 10×10×10 k-mesh, bands at 4 k-points): 6 s on 4 vCPUs (Intel Xeon).", "Our DFT code, r²SCAN DFPT Γ-point phonons, permittivity and Born charges with their ground state (2 atoms, 8×8×8 k-mesh, 8×8×8 k-mesh for the density and further k-points of its own for the field's response): 7 s on 4 vCPUs (Intel Xeon).", "pydefect, finite-size charge corrections, 12 runs: 2 to 3 s each on 4 vCPUs (AMD EPYC), summing to 32 s.", "Its runs, timed or not, include those on the perfect crystal, and the semilocal search for the defect's structures."]}}